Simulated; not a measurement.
{"formula": "Hf5ZrC6", "space_group": "C2/m", "property": "band gap", "method": {"name": "HSE06, without phonons or spin–orbit coupling", "program": "dft", "known_error": "In our tests HSE06 closed several narrow gaps, of up to 0.3 eV, and an optical one of 0.75 eV. A zero can also be false where the real crystal has a lower symmetry."}, "values": {"band_gap_eV": 0.0}, "structure": {"cell": {"a": 5.698, "b": 9.868, "c": 5.699, "beta": 109.48}, "sites": [["Hf", "2a", 0, 0, 0], ["Hf", "4g", 0, 0.3335, 0], ["Hf", "4h", 0, 0.1668, 0.5], ["Zr", "2d", 0, 0.5, 0.5], ["C", "4i", 0.2485, 0, 0.7513], ["C", "8j", 0.2486, 0.1676, 0.2488]], "relaxed_in": "r²SCAN", "starting_structure": "a calculated one from the Alexandria database"}, "ground_state": {"method": "r²SCAN", "program": "dft", "energy_above_hull_meV_per_atom": 2, "band_gap_eV": 0.0, "band_gap_with_spin_orbit_eV": 0.0, "magnetic_order": "none"}, "run_times": {"this_property": ["HSE06 single point with band energies (12 atoms, 96 k-points, bands at 5 k-points): 2.9 min on 16 vCPUs (AMD EPYC)."]}}